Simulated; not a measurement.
{"step": "RuCp2* → Ru(Cp)* + (Cp)*", "covered_by": "(Cp)*, 4 in the cell, or 2.5 a nm²", "abbreviations": {"Cp": "cyclopentadienyl, C5H5"}, "face": "RuAl(100)", "about": "Part of a network of reactions for the thermal atomic layer deposition of RuAl on itself. The slab was cut from the crystal at rev-vdW-DF2's lattice (a = 2.993 Å), and is 8.8 Å thick, with its lowest 57% of atoms held and Al outermost. In rev-vdW-DF2 it had the lowest surface energy of 8 endings of 5 low-index faces that aren't polar, each in its smallest cell, at chemical potentials midway between those of the film's equilibria with its two neighbouring solids. In rev-vdW-DF2's tests of this slab with Cl, CO and an adatom, a finer k-mesh than the energies' moved an energy of adsorption by up to 0.02 eV (0.9%), a wider cell (where the site was the same) by 0.02 eV (0.9%), and more held layers by 0.02 eV (1.2%), where the percentages are of those energies' mean size.", "method": "Plane-wave PAW DFT in our DFT code. rev-vdW-DF2 made the structures and vibrations, from starts that learned potentials proposed, and r²SCAN+rVV10, optB88-vdW and RPBE are single points on those structures. optB88-vdW is close kin to rev-vdW-DF2, so their agreement shows little. RPBE has no dispersion, so it binds large fragments too weakly, to the slab and to each other. A star marks what is adsorbed. Energies are electronic, with no zero-point energy unless they say so. PET-MAD ran with D3 dispersion. The slab is Al72Ru54, with its lowest 72 atoms held, in a cell of 1.61 nm² by 27.5 Å, with a dipole correction. Its k-mesh is 2×2 shifted for structures and 3×3 for energies, which are extrapolated from a Gaussian smearing of 0.2 eV. Each energy had a search for lower electronic states. rev-vdW-DF2's also tested for a magnet, and the other methods have spin only where it found one. In a bond or a structure the slab's atoms are marked (s) and the layer's (l), and z is from the slab's highest atom under the layer alone. Atoms count as bonded within 1.22 times the sum of their covalent radii plus 0.1 Å, and hollows of different stacking aren't told apart. Wavenumbers are with the slab held still, so by the reduced mass the stretch of a bond to one of its atoms is too low, by up to about half where that atom is much the lighter. The layer is held still too, so the stretch of a heavy atom's bond to one of its light atoms can be several times too low. The layer's copies are spectators, and whatever the equation names is added to them. Every structure has that same count, which stay whole on the slab but are arranged anew, and its energy is taken against the layer alone, as its own search arranged it, which needn't be the lowest way. What is added can squeeze the spectators into the rest of a small cell, which can cost more than on a wide face at this coverage. Only a metal atom that is added, bare or in a complex, may bond to spectators, and not if one of its ligands is their like. Any other bond to one counts as another species, and so as another step. Whether such a layer would form, or last at a process's temperature, isn't tested here. Each reactant and product is at its lowest found, in a cell of its own with the whole layer. But RuCp2* was sought by landing the free molecule, so a lower form may lie behind a barrier. A path may pass through such a form, and the values still count from the given one.", "the_layer_alone_in_rev-vdW-DF2": {"copies_by_their_bonds": {"C to 1 Al": 3, "C to 1 Al (×2)": 1}}, "search": "The learned potential PET-MAD began 64 scans, tried tops in 144 further arrangements of the spectators, and refined the lowest. DFT tried 2 of its lowest paths, and a lower one may exist. Moves between sites, of the spectators too, are taken to be faster than the step.", "known_errors": ["Against 15 barriers of small molecules on Ru, Rh, Ir and NiAl, derived from measurements (three are those of functionals that match molecular beams, one of them RPBE), the mean absolute error was 0.41 eV (46% of the mean size) in rev-vdW-DF2, 0.50 (55%) in r²SCAN+rVV10, 0.35 (39%) in optB88-vdW and 0.16 (18%) in RPBE. On average rev-vdW-DF2 put the 7 from the gas 0.56 eV (77%) too low, the 5 splittings on the surface 0.29 eV (31%) too low and the 3 recombinations 0.28 eV (22%) too high. In rev-vdW-DF2, 29 differences between them of over 0.2 eV (0.87 on average) were 58% off, and 86% had the right sign. So rev-vdW-DF2 missed our pass mark (0.2 eV and 25%, with differences under 50% off and 85% right in sign). RPBE met it. Trends between faces are barely tested. No measured case had a halogen, a precursor or a large ligand, or was on Mo or a silicide.", "In all 26 whole reactions that were checked against tabulated enthalpies (of metal halides, carbonyls and RuO₄), all four methods put the way from the gaseous precursor to the film too far uphill, by a mean 1.6 to 1.9 eV a molecule (47% to 57% of the mean size). Their spread doesn't show this error, and how it's shared among the steps is unknown.", "That check is of clean faces. Among spectators only two values were checked, water's binding among O on Ru and CO's barrier to burning among O on Rh (with 0.44 of a layer, against the measured 0.5), and the mean absolute error was 0.18 eV (20% of the mean size) in rev-vdW-DF2, 0.33 (37%) in r²SCAN+rVV10, 0.18 (21%) in optB88-vdW and 0.27 (30%) in RPBE. These are too few for a pass.", "A lower arrangement may exist. A fragment that is no step's reactant has seldom had such a start.", "Of 161 random states and tops on covered faces, a search twice as long from another seed found one lower by over 0.1 eV for 29 (18%), by 1.12 eV at most, and only a higher one for 25. It found one for 1 of the 2 that had none.", "In 14 random cases with no spin in the narrower cells, VASP's r²SCAN+rVV10 gave the saddles' heights over their two ends within 0.008 eV of this program's on average (1.0% of their mean size), and 0.04 eV at worst."], "outcome": "On the lowest proposed path DFT couldn't converge this step's saddle, so the barrier is only an estimate, which may be too high or too low. The top is no stationary point: DFT relaxed it with its reacting coordinates held where PET-MAD's path was highest, and with springs on any other bond within the adsorbate that was about to part. Its distances from the slab were held too, as a first relaxation slid away from that point or was otherwise unsound. ", "top_above_the_reactants_eV": {"clean": {"rev-vdW-DF2": 1.72, "r²SCAN+rVV10": 1.97, "optB88-vdW": 1.66, "RPBE": 2.08}}, "top_above_the_free_molecule_eV": {"clean": {"rev-vdW-DF2": 1.18, "r²SCAN+rVV10": 1.38, "optB88-vdW": 1.03, "RPBE": 2.25}}, "in_rev-vdW-DF2": {"apart": {"RuCp2*": "it lies clear of the slab"}, "at_the_top": {"bonds_to_the_slab_Å": {"C6–Al(s)": [2.12], "C8–Al(s)": [2.05], "C10–Al(s)": [2.11]}, "own_bonds_Å": {"C2–C4": 1.38, "C4–C6": 1.47, "Ru1–C8": 2.31, "C6–C8": 1.54, "Ru1–H9": 1.79, "C8–H9": 1.21, "Ru1–C10": 2.26, "C2–C10": 1.47, "C8–C10": 1.54, "Ru1–H11": 1.91, "C10–H11": 1.16, "Ru1–C12": 2.17, "Ru1–C14": 2.16, "C12–C14": 1.44, "Ru1–C16": 2.17, "C14–C16": 1.43, "Ru1–C18": 2.13, "C16–C18": 1.43, "Ru1–C20": 2.15, "C12–C20": 1.43, "C18–C20": 1.44}, "bader_charge_e": -1.58, "bader_charges_e": {"Ru1": 0.51, "C2": -0.15, "C4": -0.12, "C6": -0.49, "C8": -0.62, "C10": -0.59, "C12": -0.1, "C14": -0.09, "C16": -0.1, "C18": -0.1, "C20": -0.09}, "work_function_eV": {"the_layer_alone": 3.81, "with_it": 3.74}, "wavenumbers_cm-1": "69i 34 46 48 82 102 129 146 221 242 305 374 396 421 442 523 545 555 615 660 699 716 764 790 795 797 803 807 817 835 855 867 884 892 941 975 994 995 1033 1037 1042 1078 1096 1176 1239 1246 1312 1336 1340 1383 1401 1461 1524 1944 2391 2962 3083 3102 3122 3130 3143 3149 3165", "to_the_nearest_spectators_Å": ["H5–H(l) 2.23", "H5–H(l) 2.27", "H7–H(l) 2.38"]}}, "notes": ["On the clean face, the saddle's mode hardly changes the reacting Ru–C distance, so it's mainly another motion, such as a turn, a slide or an approach to the slab.", "In RPBE the reactant lies above the free molecule at this structure, so barriers and rates from that state mean little there."], "run_times": ["a search for a fragment's layers with the learned potential PET-MAD (226 atoms): 6,252 s on 16 vCPUs (AMD EPYC).", "anneals by molecular dynamics, and relaxations with a learned potential, and not DFT (166 atoms): 104 s on one shared H100.", "relaxations with a learned potential, and not DFT (166 atoms): 3 s on one shared H100.", "rev-vdW-DF2 relaxation of a slab in our DFT code, 4 runs (166 atoms): 595 to 931 s each on 16 vCPUs (AMD EPYC).", "rev-vdW-DF2 single point on a slab in our DFT code, with a search for lower electronic states, 3 runs (166 to 187 atoms): 75 to 1,365 s each on 16 vCPUs (AMD EPYC, Intel Xeon).", "a search for a fragment's poses with the learned potential PET-MAD (147 atoms): 1,067 s on 16 vCPUs (AMD EPYC).", "a search for a step's saddles with the learned potential PET-MAD, 2 runs (147 to 187 atoms): 3,409 to 13,721 s each on 16 vCPUs (AMD EPYC, Intel Xeon).", "a search for a fragment's poses among spectators with the learned potential PET-MAD (187 atoms): 833 s on 16 vCPUs (AMD EPYC).", "rev-vdW-DF2 search for a saddle and its ends in our DFT code, with the learned potential PET-MAD choosing the steps (187 atoms): 20,590 s on 16 vCPUs (Intel Xeon).", "r²SCAN+rVV10 single point on a slab in our DFT code, with a search for lower electronic states, 2 runs (166 to 187 atoms): 271 to 896 s each on 16 vCPUs (AMD EPYC, Intel Xeon).", "optB88-vdW single point on a slab in our DFT code, with a search for lower electronic states, 2 runs (166 to 187 atoms): 136 to 493 s each on 16 vCPUs (AMD EPYC, Intel Xeon).", "RPBE single point on a slab in our DFT code, with a search for lower electronic states, 2 runs (166 to 187 atoms): 79 to 125 s each on 16 vCPUs (AMD EPYC, Intel Xeon).", "rev-vdW-DF2 relaxation of a held top in our DFT code, with the learned potential PET-MAD choosing the steps (187 atoms): 446 s on 16 vCPUs (AMD EPYC).", "rev-vdW-DF2 force constants of an adsorbate by finite differences in our DFT code, 4 runs (187 atoms): 1,448 to 2,355 s each on 16 vCPUs (Intel Xeon)."]}